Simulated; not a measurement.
{"formula": "Rb2Zn3(SeO3)4", "space_group": "P2_1/c", "property": "relaxed structure and ground state", "method": {"name": "r²SCAN", "program": "VASP 6.6.1", "in_general": "The crystal is relaxed with density functional theory in VASP, a plane-wave PAW code, using r²SCAN, a meta-GGA functional, with spin. DFT starts from a learned potential's guess (PET-MAD or PET-OMat) where that lies near the starting structure, and from the starting structure too where the guess goes far. A few collinear magnetic orders are tried wherever a moment survives, and the relaxation keeps the starting symmetry unless such an order lowers it. All this is at 0 K, for perfectly ordered crystals, without zero-point energy, spin–orbit coupling, a Hubbard U or long-range dispersion forces. VASP gives the energies, forces and stresses, and our own optimiser moves the atoms and the cell, with the stress corrected for the finite cutoff."}, "caution": "Some of these results are doubtful; see the notes after them.", "structure": {"cell": {"a": 14.129, "b": 7.113, "c": 14.868, "beta": 94.88}, "sites": [["Rb", "4e", 0.0033, 0.1265, 0.335], ["Rb", "4e", 0.4949, 0.6606, 0.1718], ["Zn", "4e", 0.104, 0.1575, 0.0775], ["Zn", "4e", 0.2593, 0.1071, 0.7729], ["Zn", "4e", 0.3862, 0.1178, 0.08], ["Se", "4e", 0.1196, 0.6077, 0.4045], ["Se", "4e", 0.2457, 0.5555, 0.726], ["Se", "4e", 0.2547, 0.0137, 0.5579], ["Se", "4e", 0.3844, 0.6702, 0.4064], ["O", "4e", 0.0164, 0.7223, 0.3709], ["O", "4e", 0.0778, 0.0914, 0.9498], ["O", "4e", 0.1428, 0.0791, 0.5784], ["O", "4e", 0.1468, 0.5332, 0.301], ["O", "4e", 0.1749, 0.5588, 0.6272], ["O", "4e", 0.2062, 0.1408, 0.2771], ["O", "4e", 0.2992, 0.2133, 0.5148], ["O", "4e", 0.3106, 0.4945, 0.1644], ["O", "4e", 0.3548, 0.0142, 0.1974], ["O", "4e", 0.3724, 0.0451, 0.8562], ["O", "4e", 0.4067, 0.6191, 0.5177], ["O", "4e", 0.493, 0.7434, 0.3779]], "relaxed_in": "r²SCAN", "starting_structure": "a measured one from the Crystallography Open Database", "before_relaxation": {"space_group": "P2_1/c", "cell": {"a": 14.063, "b": 7.103, "c": 14.608, "beta": 94.31}, "sites": [["Rb", "4e", 0.0001, 0.1315, 0.339], ["Rb", "4e", 0.4964, 0.6597, 0.1673], ["Zn", "4e", 0.1052, 0.1591, 0.0758], ["Zn", "4e", 0.2582, 0.101, 0.7702], ["Zn", "4e", 0.3867, 0.1257, 0.0782], ["Se", "4e", 0.1187, 0.6181, 0.4045], ["Se", "4e", 0.2446, 0.5437, 0.7274], ["Se", "4e", 0.2556, 0.0068, 0.552], ["Se", "4e", 0.383, 0.6713, 0.4061], ["O", "4e", 0.016, 0.7262, 0.3717], ["O", "4e", 0.0794, 0.0836, 0.9475], ["O", "4e", 0.145, 0.0764, 0.5702], ["O", "4e", 0.1504, 0.5539, 0.3008], ["O", "4e", 0.1774, 0.5582, 0.6274], ["O", "4e", 0.2006, 0.15, 0.2735], ["O", "4e", 0.3058, 0.1983, 0.5095], ["O", "4e", 0.308, 0.5044, 0.1594], ["O", "4e", 0.3518, 0.0324, 0.1998], ["O", "4e", 0.3717, 0.0399, 0.8534], ["O", "4e", 0.4045, 0.6162, 0.5178], ["O", "4e", 0.4908, 0.7456, 0.3788]]}}, "values": {"volume_Å3_per_atom": 17.72, "density_g_per_cm3": 3.9, "formation_energy_eV_per_atom": -1.331, "cohesive_energy_eV_per_atom": 3.7, "band_gap_eV": 4.58, "least_direct_gap_eV": 4.6, "magnetic_order": "none"}, "measured": ["The calculation began from the structure of COD 1560652 (Lü et al., Journal of Solid State Chemistry, 2016, doi:10.1016/j.jssc.2016.09.031)."], "notes_on_the_results": {"notes": ["Relaxed Rb₂Zn₃(SeO₃)₄: space group P2_1/c, 84 atoms in the primitive cell, 17.72 Å³ per atom, 3.90 g/cm³", "Neighbours: Rb1 and Rb2 have 7 O at 2.78 to 3.45 Å [1 more O at 3.59 to 3.67 Å]. Zn1, Zn2 and Zn3 have 4 O at 1.92 to 1.99 Å [ZnO₄ tetrahedron, angles 91 to 128°]. Se1, Se2, Se3 and Se4 have 3 O at 1.70 to 1.71 Å [SeO₃ trigonal pyramid]. O1, O9 and O12 have 1 Se at 1.71 Å, 1 Zn at 1.98 Å (Se–O–Zn 121 to 127°) and 2 Rb at 2.93 to 3.24 Å. O2, O3, O4, O6, O8, O10 and O11 have 1 Se at 1.70 to 1.71 Å, 1 Zn at 1.95 to 1.99 Å (Se–O–Zn 121 to 129°) and 1 Rb at 2.78 to 3.06 Å. O5 has 1 Se at 1.71 Å, 1 Zn at 1.95 Å (Se–O–Zn 124°) and 1 Rb at 3.45 Å. O7 has 1 Se at 1.70 Å and 1 Zn at 1.92 Å (Se–O–Zn 125°). The shortest Rb–Zn distance is 3.80 Å, Rb–Se 3.83 Å and Zn–Zn 3.87 Å.", "DFT ends in this structure from a learned potential's guess. From the starting structure it ends in a similar one, which isn't clearly lower.", "Formation energy: −1.331 eV per atom, from bcc Rb (space group Im-3m), hcp Zn (space group P6_3/mmc), trigonal Se (space group P3_121) and O₂ molecules.", "Magnetism: no moments survive from a start with parallel spins.", "Band gap (r²SCAN): 4.58 eV, indirect, from Γ to a point near k = (0.44, 0.32, 0.04). The least direct gap is 4.60 eV, at a point near k = (0.16, 0, −0.04). Here k is in the reciprocal axes of the conventional cell."]}, "run_times": {"this_calculation": ["The learned potential PET-MAD, first guess at the structure, which DFT may not use (84 atoms): 20 s on 4 vCPUs (Intel Xeon).", "VASP, r²SCAN single point, 4 runs (84 atoms): from 30 min (4 k-points, spin-polarised, light settings) to 79 min (18 k-points) on 16 vCPUs, summing to 3.4 h.", "The learned potential PET-OMat, finite-difference Hessian to precondition DFT's relaxation, 3 runs (84 atoms): 26 to 43 s each on 4 vCPUs, summing to 95 s.", "VASP, r²SCAN relaxation, 3 runs (84 atoms, 4 k-points): from 91 min (4 steps) to 2.4 h (7 steps) on 32 vCPUs, summing to 5.8 h.", "VASP, r²SCAN single point with band energies (84 atoms, 8 k-points, bands at 109 k-points): 7.5 h on 32 vCPUs (AMD EPYC).", "Together these used 479 vCPU-hours."]}}